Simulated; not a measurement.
{"fragment": "CNH", "formula": "CHN", "face": "Co(0001)", "about": "Part of a network of reactions for the thermal atomic layer deposition of Co on itself. The slab was cut from the crystal at rev-vdW-DF2's lattice (a = 2.478, c = 4.003 Å), and is 6.0 Å thick, with its lowest 50% of atoms held. It's a magnet in rev-vdW-DF2, with up to 1.7 μB on an atom, and the learned potentials that proposed its structures take no spin. In rev-vdW-DF2's tests of this slab with Cl, CO and an adatom, a finer k-mesh than the energies' moved an energy of adsorption by up to 0.02 eV (1.2%), a wider cell (where the site was the same) by 0.01 eV (0.7%), and more held layers by 0.02 eV (0.9%), where the percentages are of those energies' mean size. r²SCAN+rVV10 makes the clean slab a stronger magnet than rev-vdW-DF2 does (1.80 μB an atom against 1.67), and can stand apart on it: counted from CH₄ and H₂, it puts a C atom 0.67 eV higher, against at most 0.13 on the pure metals without spin.", "method": "Plane-wave PAW DFT. rev-vdW-DF2 made the structures and vibrations, from starts that learned potentials proposed, and r²SCAN+rVV10, optB88-vdW and RPBE are single points on those structures. optB88-vdW is close kin to rev-vdW-DF2, so their agreement shows little, and RPBE has no dispersion, so it binds large fragments too weakly. A star marks what is adsorbed. Each fragment is alone in its cell on a clean face, where a film that grows is crowded and rough. Energies are electronic, with no zero-point energy unless they say so. The slab is Co64, with its lowest 32 atoms held, in a cell of 0.85 nm² by 22.5 Å, with a dipole correction. Its k-mesh is 2×2 shifted for structures and 3×3 shifted for energies, which are extrapolated from a Gaussian smearing of 0.2 eV. Each energy had a search for lower electronic states. rev-vdW-DF2's also tested for a magnet, and the other methods have spin only where it found one. Free molecules and solids were relaxed in rev-vdW-DF2 too, in cells and meshes of their own, and each method has one cutoff for them and the slab. Atoms count as bonded within 1.22 times the sum of their covalent radii plus 0.1 Å, and hollows of different stacking aren't told apart. Wavenumbers are with the slab held still, so by the reduced mass the stretch of a bond to one of its atoms is too low, by up to about half where that atom is much the lighter.", "search": "The learned potential PET-MAD relaxed 40 starts, which were made by docking it at random sites. It then tried 16 changes to the lowest. Another learned potential relaxed 96 more starts. DFT relaxed 5 of the proposed structures.", "known_errors": ["Against 9 binding energies of H, O and small molecules on Ru, Rh and Ir, derived from measurements, the mean absolute error was 0.33 eV (29% of the mean size) in rev-vdW-DF2, 0.49 (43%) in r²SCAN+rVV10, 0.33 (29%) in optB88-vdW and 0.29 (25%) in RPBE. In rev-vdW-DF2, all of them were too strong. RPBE's error is mostly that of NH₃ and two alkanes, which it binds too weakly or not at all. In rev-vdW-DF2, 7 differences between them of over 0.2 eV (0.61 on average) were 25% off, and 100% had the right sign. So rev-vdW-DF2 missed our pass mark (0.2 eV and 25%, with differences under 50% off and 85% right in sign). Trends between faces are barely tested. No measured case had a halogen, a precursor or a large ligand, or was on Mo or a compound.", "A random 75 early fragments were searched again, about three times as hard and from another seed. In rev-vdW-DF2 that found a state over 0.1 eV lower (3% of a mean formation energy) in 6 of them, by at most 0.8 eV. The larger ones among them had had about 50 to 65 starts on PET-MAD, where later ones have 112."], "formation_energy_eV": {"reaction": "CH4(g) + NH3(g) → CNH* + 3 H2(g)", "rev-vdW-DF2": 1.76, "r²SCAN+rVV10": 2.19, "optB88-vdW": 1.74, "RPBE": 2.41, "range": "0.67 eV, 33% of their mean size (0.45 eV without RPBE)", "signs": "agree"}, "in_rev-vdW-DF2": {"bonded": "C to 3 Co", "bonds_to_the_slab_Å": {"C1–Co(s)": [1.92, 1.92, 2.03]}, "own_bonds_Å": {"C1–N2": 1.25, "N2–H3": 1.02}, "bader_charge_e": -0.44, "bader_charges_e": {"C1": 0.32, "N2": -1.18, "H3": 0.42}, "work_function_eV": {"clean": 5.21, "with_it": 4.95}, "d_band_centre_of_the_bonded_atoms_when_clean_eV": -1.39, "moment_of_the_cell_μB": {"clean": 106.89, "with_it": 105.65}, "largest_move_of_a_slab_atom_Å": 0.06, "wavenumbers_cm-1": "94 142 200 253 317 348 755 1626 3401", "poses_and_their_eV_above_it_on_the_structures_mesh": [["C to 3 Co", 0.0], ["C to 3 Co; N to 3 Co", 0.01], ["C to 3 Co; N to 3 Co", 0.02], ["C to 3 Co; N to 2 Co", 0.09]], "structure_Å": "C1 0.00 0.00 1.37; N2 0.07 0.26 2.59; H3 -0.73 0.24 3.23; Co(s) 1.26 -0.63 0.06; Co(s) 0.00 1.54 0.04; Co(s) -1.26 -0.64 0.06"}, "run_times": ["a search for a fragment's poses with the learned potential PET-MAD (67 atoms): 118 s on 16 vCPUs (Intel Xeon).", "relaxations with a learned potential, and not DFT (67 atoms): 10 s on one shared H100.", "rev-vdW-DF2 relaxation of a slab, 6 runs (64 to 67 atoms): 82 to 307 s each on 16 vCPUs (AMD EPYC, Intel Xeon).", "rev-vdW-DF2 single point on a slab, with a search for lower electronic states, 4 runs (64 to 67 atoms): 138 to 420 s each on 16 vCPUs (Intel Xeon).", "r²SCAN+rVV10 single point on a slab, with a search for lower electronic states, 2 runs (64 to 67 atoms): 241 to 816 s each on 16 vCPUs (AMD EPYC, Intel Xeon).", "optB88-vdW single point on a slab, with a search for lower electronic states, 2 runs (64 to 67 atoms): 198 to 277 s each on 16 vCPUs (AMD EPYC, Intel Xeon).", "RPBE single point on a slab, with a search for lower electronic states, 2 runs (64 to 67 atoms): 124 to 144 s each on 16 vCPUs (AMD EPYC).", "rev-vdW-DF2 force constants of an adsorbate by finite differences in the DFT code (67 atoms): 486 s on 16 vCPUs (Intel Xeon)."]}